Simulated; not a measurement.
{"formula": "LaSi2", "space_group": "I4_1/amd", "property": "core-level binding energy in X-ray photoemission", "of": {"line": "Si 2p3/2"}, "method": {"name": "HSE06 without the valence electrons' spin–orbit coupling, with a core electron lifted to the Fermi level on one atom in a supercell of 54 atoms, and the valence electrons relaxed (ΔSCF)", "program": "dft", "known_error": "In our tests without moments, this calculation in HSE06 missed 25 measured lines of B to Ti by 0.45 eV on average, mostly on the low side."}, "notes": ["The energies are the calculation's own, with no measured line to set their scale. In the supercell, the DFT code's search for a lower state of the electrons was off. Satellites, vibrations and surfaces are left out."], "caution": "The crystal's structure or ground state is in some doubt; see the notes after the results.", "structure": {"origin_choice": 2, "cell": {"a": 4.381, "c": 13.667}, "sites": [["La", "4a", 0, 0.75, 0.125], ["Si", "8e", 0, 0.25, 0.2897]], "relaxed_in": "r²SCAN", "starting_structure": "a calculated one from the Materials Project"}, "values": {"binding_energy_from_the_fermi_level_eV": 99.33, "counted_from": "the Fermi level"}, "ground_state": {"method": "r²SCAN", "program": "dft", "energy_above_hull_meV_per_atom": 0, "magnetic_order": "none"}, "notes_on_the_results": {"notes": ["The same calculation in plain r²SCAN gives 100.85 eV. Part of that difference is the core's own, and alike in all of the element's crystals.", "The remaining notes are on the crystal's structure and ground state.", "Learned potentials relaxed some other structures of this formula and put them higher, and DFT didn't calculate them, so one may still be lower."]}, "run_times": {"this_property": ["HSE06 single point (6 atoms, 243 k-points): 30 s on 16 vCPUs (AMD EPYC).", "HSE06 ΔSCF core-level binding energy from a ground state and a spin-polarised core-hole run (54 atoms, 3×3×3 k-mesh): 41 min on 32 vCPUs (Intel Xeon).", "r²SCAN single point (6 atoms, 243 k-points): 4 s on 4 vCPUs (AMD EPYC).", "r²SCAN ΔSCF core-level binding energy from a ground state and a spin-polarised core-hole run (54 atoms, 3×3×3 k-mesh): 80 s on 16 vCPUs (AMD EPYC).", "Together these used 22 vCPU-hours."]}}